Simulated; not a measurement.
{"formula": "ZnPaF6", "space_group": "Fm-3m", "property": "effective masses", "method": {"name": "r²SCAN without spin–orbit coupling or phonons, as the bare bands' conductivity masses, averaged over each edge's carriers at 300 K", "program": "The DFT code and BoltzTraP2 26.3.1"}, "notes": ["The distance to the next band is the least at one k-point, among the states within 0.1 eV of the edge.", "A density-of-states mass is that of one band with both spins which would hold as many carriers.", "The moments are held in their order, which a real crystal may have lost at 300 K. Another order, even of nearly the same energy, can halve or double a heavy mass.", "Values are capped at 50 mₑ. A heavier mass is only rough, and the interpolation's noise can make it far too light.", "In reality an actinide's 5f bands are much changed by spin–orbit coupling and by correlation, which are left out, so the figures for any edge that is made of them are only a rough guide.", "The remaining notes are on the crystal's structure and ground state.", "Few compounds of Pa have been made, so a missing competing phase is likelier than usual.", "A partly filled 5f shell has several states in r²SCAN, and a calculation can end in one that is up to 0.1 eV per atom above the lowest, with another gap and another ranking of the magnetic orders.", "r²SCAN puts the filled 5f levels of protactinium too high and the empty ones too low, so the real gap may be much wider than r²SCAN's, as it was by 1.5 to 2 eV in our tests of three dioxides.", "With spin–orbit coupling a gap in r²SCAN is usually too narrow, so it needn't be nearer the real one than the gap without.", "r²SCAN can choose the wrong magnetic order, or give one to a crystal that really has none."], "caution": "Some of these results are doubtful; see the notes after them.", "values": {"electron_mass_mₑ": 3.7, "electron_density_of_states_mass_mₑ": 5.2, "effective_density_of_conduction_states_at_300_K_per_cm3": 2.9e+20, "conduction_bottom_at": "L", "distance_to_the_next_conduction_band_of_its_spin_eV": 0.2, "distance_to_the_conduction_bottom_of_the_other_spin_eV": 0.32, "hole_mass_mₑ": "over 50", "hole_density_of_states_mass_mₑ": 34, "effective_density_of_valence_states_at_300_K_per_cm3": 4.9e+21, "valence_top_at": "W", "distance_to_the_next_valence_band_of_its_spin_eV": "over 3", "distance_to_the_valence_top_of_the_other_spin_eV": "over 3"}, "structure": {"cell": {"a": 8.436}, "sites": [["Zn", "4a", 0, 0, 0], ["Pa", "4b", 0.5, 0.5, 0.5], ["F", "24e", 0.2393, 0, 0]], "relaxed_in": "r²SCAN", "starting_structure": "a calculated one from the Alexandria database"}, "ground_state": {"method": "r²SCAN", "program": "dft", "energy_above_hull_meV_per_atom": 54, "magnetic_order": "ferromagnetic", "kind_of_order_is_decided_in_this_method": false}, "notes_on_the_results": {"notes": ["The valence band comes within 0.02 eV of its top at L too.", "Holes, whose edge lies at W: 320 mₑ in all directions. Their band comes within 0.02 eV of that edge at L, where the gap counts as direct. Their density-of-states mass, that of one band with both spins which would hold as many carriers as all their valleys do, is 33.6 mₑ. At the edge's own wavevector, the next band of its spin lies 4.72 eV lower. Among the states within 0.1 eV of the edge, that vertical distance falls to about 4.47 eV. The other spin's edge lies about 4.41 eV lower.", "HSE06 puts the conduction bottom at Γ, so the electrons' masses may differ from these.", "The gap of these bands, 1.61 eV, is well under HSE06's, 3.53, so their edges may be other states than the real ones, or have other shapes.", "The remaining notes are on the crystal's structure and ground state.", "The ground state's moments on protactinium are the spins alone, without the orbital moments that spin–orbit coupling brings. The real moments on protactinium, and their order, may be quite different, or they may vanish.", "The magnetic order is undecided, since the lowest states are too close to rank with confidence.", "The gap depends on the order: in r²SCAN and on the same k-points, another state, with opposed spins and no net moment, has a gap that is 0.08 eV wider."], "on_the_method": {"known_error": "We have no test on magnets or on bands as narrow as its electrons' and holes', whose masses depend strongly on the functional, and whose real carriers often hop as small polarons."}}, "run_times": {"this_property": ["r²SCAN single point with band energies, 2 runs (8 atoms, 432 k-points, spin-polarised): 12 s (bands at 1 k-point) and 17 s (bands at 20 k-points) on 4 vCPUs (Intel Xeon).", "r²SCAN single point with band energies, 3 runs (8 atoms, 432 k-points, spin-polarised): from 14 s (bands at 113 k-points) to 15 s (bands at 320 k-points) on 16 vCPUs (Intel Xeon), summing to 44 s.", "BoltzTraP2, band interpolation and Boltzmann transport (8 atoms, 11 bands, 93 irreducible k-points): 10 s on 4 vCPUs (AMD EPYC).", "Together these used 14 vCPU-minutes."]}}